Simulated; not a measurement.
{"formula": "Na2BaUF8", "space_group": "P1", "property": "orbital make-up of the electronic states", "method": {"name": "r²SCAN+U (U = 1 eV on uranium), with Löwdin's projections of the states", "program": "dft", "known_error": "We haven't tested it with a U on an f shell, and without a U another choice of orbitals often changes a share by 10 to 60% of itself, and typically moves a centre by 0.1 eV, or by 0.3 for an early metal's d and 0.7 for a metal's p."}, "notes": ["The DFT code projects the states on free atoms' orbitals, made orthogonal by Löwdin's method, and our own script averages over energy, so counts and shares are approximate.", "A shell's centre is the mean energy of the middle 80% of its filled states, over all its element's atoms, and its marks are the means around their 10% and 90% points. Its count includes its share of the bonds, so a formally empty shell has one too.", "What a shell has below the lowest energy that is counted, as in the 2s bands of N, O and F, is left out, so its count can be short.", "Energies are from the valence-band top, and states are counted down to −12 eV, or −17 for Ba 5p. A shell may have gaps between its marks, so its centre is a mean and needn't be a level. Weight in a distant band can pull a mark far out, and the centre too.", "The U lowers the filled states of the shell that it acts on and raises the empty ones, so these figures depend on its size.", "In reality the 5f states of U are much changed by spin–orbit coupling and by correlation, which are left out, so their figures are only a rough guide.", "The shares of the highest filled and the lowest empty state are means over any states that are degenerate with them. Those within 0.3 eV can differ, since a flatter band nearby can outweigh that state.", "The rest of the states lies in shells that aren't named, such as most elements' outer s, or in no orbital, as between the atoms. Most metals' empty p shells aren't projected on, so their neighbours' counts and shares take in part of that weight.", "The empty d shell of Ba is projected on for the shares, and not for the counts.", "The d shells of Ba and U are wide enough to take in part of the neighbours' states, so their weight in the filled states can be too high.", "These states are calculated without spin–orbit coupling, which would split Ba 5p.", "The remaining notes are on the crystal's structure and ground state.", "The ground state's moments on uranium are the spins alone, without the orbital moments that spin–orbit coupling brings. The real moments on uranium, and their order, may be quite different, or they may vanish.", "In our tests on UO₂, CeO₂ and CeF₃, the gap in r²SCAN+U was about 1 to 3 eV too narrow (against the measured gaps in Chen and Kaltsoyannis, J. Phys. Chem. C 126, 11426, 2022; Lukens et al., Chemical Science, 2023; and Itoh et al., Journal of Luminescence, 2009).", "With spin–orbit coupling a gap in r²SCAN+U is usually too narrow, so it needn't be nearer the real one than the gap without.", "r²SCAN+U can choose the wrong magnetic order, or give one to a crystal that really has none."], "caution": "The crystal's structure or ground state is in some doubt; see the notes after the results.", "structure": {"cell": {"a": 5.619, "b": 5.837, "c": 6.994, "alpha": 111.88, "beta": 110.1, "gamma": 97.14}, "sites": [["Na", "1a", 0, 0, 0], ["Na", "1a", 0.3185, 0.8194, 0.6431], ["Ba", "1a", 0.5354, 0.5371, 0.0808], ["U", "1a", 0.7787, 0.2776, 0.5594], ["F", "1a", 0.1202, 0.1357, 0.7405], ["F", "1a", 0.1283, 0.6437, 0.851], ["F", "1a", 0.4138, 0.2509, 0.2611], ["F", "1a", 0.4805, 0.8939, 0.4169], ["F", "1a", 0.6106, 0.5906, 0.7342], ["F", "1a", 0.7203, 0.2029, 0.854], ["F", "1a", 0.8535, 0.0087, 0.2706], ["F", "1a", 0.9237, 0.5268, 0.418]], "relaxed_in": "r²SCAN+U (U = 1 eV on uranium)", "starting_structure": "a calculated one from the Alexandria database"}, "values": {"filled_shells": {"Ba 5p": {"electrons_per_atom": 5.9, "centre_eV": -11.28, "lower_mark_eV": -11.3, "upper_mark_eV": -9.4}, "U 6d": {"electrons_per_atom": 1.1, "centre_eV": -5.33, "lower_mark_eV": -5.6, "upper_mark_eV": -4.8}, "U 5f": {"electrons_per_atom": 2.6, "centre_eV": -1.05, "lower_mark_eV": -4.7, "upper_mark_eV": 0.0}, "F 2p": {"electrons_per_atom": 5.6, "centre_eV": -4.32, "lower_mark_eV": -5.4, "upper_mark_eV": -3.5}}, "shares_within_0.3_eV_of_the_valence_band_top_percent": {"U 5f": 91, "F 2p": 8, "the rest": 1}, "shares_within_0.3_eV_of_the_conduction_band_bottom_percent": {"U 5f": 93, "F 2p": 5, "U 6d": 1, "the rest": 1}, "shares_of_the_highest_filled_state_percent": {"U 5f": 90, "F 2p": 9, "the rest": 1}, "shares_of_the_lowest_empty_state_percent": {"U 5f": 94, "F 2p": 4, "the rest": 1}, "other_spins_edge_below_the_valence_band_top_eV": 3.32, "other_spins_edge_above_the_conduction_band_bottom_eV": 1.11, "top_and_bottom_have_opposite_spins": false}, "ground_state": {"method": "r²SCAN+U", "program": "dft", "energy_above_hull_meV_per_atom": 21, "magnetic_order": "ferromagnetic", "kind_of_order_is_decided_in_this_method": false}, "notes_on_the_results": {"notes": ["The highest energy at which Ba 5p holds most of the states is −11.24 eV, and the next band begins 5.50 eV above that.", "The remaining notes are on the crystal's structure and ground state.", "The crystal's relaxation moved far from the starting structure.", "The crystal's structure is within 0.1 Å of space group C2.", "The crystal's relaxation began in space group I-4 with 12 atoms in the primitive cell, and didn't keep that symmetry.", "The magnetic order is undecided, since the lowest states are too close to rank with confidence.", "The electrons with a U may settle in several states, and this is the lowest that a search found in this cell. An order of f orbitals can distort a crystal far more here than it really does."]}, "run_times": {"this_property": ["r²SCAN+U single point with density of states, 2 runs (12 atoms, 5×5×5 k-mesh, 1,210-point k-mesh for the density of states, spin-polarised): 2.1 to 4.8 min each on 16 vCPUs.", "Of these, the runs added for the analysis of the shells (methods run: r²SCAN+U) used 34 vCPU-minutes.", "Of these, the runs added for the analysis of the band edges (methods run: r²SCAN+U) used 78 vCPU-minutes.", "A calculation may also rest on runs that weren't added for it."]}}